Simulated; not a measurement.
{"formula": "Cs4Sn3Br10", "space_group": "I4/mmm", "property": "refractive index and optical absorption", "method": {"name": "r²SCAN+rVV10 by independent particles, moved to HSE06's gap, without excitons, local fields, phonons or spin–orbit coupling", "program": "dft", "known_error": "In our tests on 54 crystals with direct gaps over 1.2 eV, it missed the refractive index measured below the gap by 3% on average, while Abbe numbers were about a quarter too high, and absorption near the edge was often only half the measured."}, "notes": ["The onsets share the error of HSE06's gap. In our tests on 31 oxides and halides of Zn, Cd, Ga, In, Ge, Sn or Sb, HSE06's gap was nearly always narrower than the measured one, by 0.55 eV on average.", "If this is a halide perovskite, its gap with the coupling is far too narrow: in our tests by 0.5 eV with germanium, and in static cubic cells by 1.1 to 2.1 with tin and 1.5 with lead.", "Coordinates of k are in the reciprocal axes of the conventional cell.", "The remaining notes are on the crystal's structure and ground state.", "With spin–orbit coupling a gap in r²SCAN+rVV10 is usually too narrow, so it needn't be nearer the real one than the gap without."], "caution": "Some of these results are doubtful; see the notes after them.", "structure": {"cell": {"a": 5.769, "c": 40.776}, "sites": [["Cs", "4e", 0, 0, 0.3008], ["Cs", "4e", 0, 0, 0.4317], ["Sn", "2a", 0, 0, 0], ["Sn", "4e", 0, 0, 0.1432], ["Br", "4c", 0, 0.5, 0], ["Br", "4e", 0, 0, 0.0709], ["Br", "4e", 0, 0, 0.2138], ["Br", "8g", 0, 0.5, 0.1396]], "relaxed_in": "r²SCAN+rVV10", "starting_structure": "a calculated one from the Alexandria database"}, "values": {"refractive_index_at_long_wavelengths": 2.31, "electronic_permittivity": 5.33, "refractive_index_at_589_nm": 2.49, "refractive_index_at_589_nm_by_polarisation": {"across c": 2.53, "along c": 2.41}, "birefringence_at_long_wavelengths": 0.234, "birefringence_at_589_nm": 0.118, "abbe_number": null, "onset_of_direct_absorption_at_1_per_μm_eV": 1.13, "onset_above_band_gap_eV": 0.0, "onset_of_direct_absorption_at_10_per_μm_eV": 2.16, "direct_absorption_at_589_nm_per_μm": 9.5, "efficiency_of_an_ideal_solar_cell_0.5_μm_thick_by_direct_absorption_percent": 32.9}, "ground_state": {"method": "r²SCAN+rVV10", "program": "dft", "energy_above_hull_meV_per_atom": 7, "magnetic_order": "none"}, "notes_on_the_results": {"notes": ["Every transition is moved up by 0.26 eV, which makes the least direct gap 1.13 eV, as in HSE06. That is also its band gap.", "The transition across r²SCAN+rVV10's least direct gap, at the zone-boundary point k = (0.5, 0.5, 0), is allowed: its Kane energy 2|p|²/m is 3.34 eV, as a mean over polarisations (5.0 across c and 0.00 along c). Another strong transition lies only 0.03 eV higher, and isn't counted.", "Some polarisation reaches 1 per μm at 1.13 eV, and at 1.68 eV all of them do, a spread of 0.55 eV. By axis, it is first reached at 1.13 eV across c and 1.68 eV along c.", "Up to 8 eV, the mean ε₂, smoothed by 0.1 eV, has peaks of 3.9 at 2.7 eV, 4.1 at 3.3 eV and 3.0 at 5.2 eV.", "Light of 589 nm lies above the direct gap, so the index there is the real part of a complex one, which we haven't tested and which can change fast with the wavelength. The mean index doesn't rise from 656 nm to 486, where it is 2.48 and 2.43, so it has no Abbe number.", "Sunlight (AM1.5G) offers 43.4 mA/cm² above the band gap of 1.13 eV, of which a film 500 nm thick on a mirror, with no reflection at its front, absorbs 42.8. With only the radiative loss of a perfect absorber with that gap, a film's efficiency would be 32.9%.", "Spin–orbit coupling, which is left out, narrows the least direct gap by 0.24 eV, and may move the onsets by as much. The absorption at 589 nm could then be much stronger.", "The remaining notes are on the crystal's structure and ground state.", "At its size, the gap in r²SCAN+rVV10 is typically 20 to 40% too narrow, by our tests, and can be under half the real one."]}, "run_times": {"this_property": ["HSE06 single point with band energies (17 atoms, 25 k-points, bands at 2 k-points): 22 s on 32 vCPUs (AMD EPYC).", "r²SCAN+rVV10 single point with independent-particle optics (17 atoms, 25 k-points, 187 bands, k·p interpolation between the k-points): 40 s on 4 vCPUs (AMD EPYC).", "r²SCAN+rVV10 single point with independent-particle optics (17 atoms, 25 k-points, 1 k-point for the optics, 30 empty bands): 61 s on 4 vCPUs (Intel Xeon).", "Together these used 18 vCPU-minutes."]}}